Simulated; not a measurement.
{"series": "on α-cristobalite SiO₂(101) with 4.9 single silanols per nm²: first Mn(EtCp)₂ binds at O–H and loses EtCp as EtCpH; and in this step H₂O replaces the grafted group's EtCp with OH, releasing EtCpH, with or without a helper, whose own adsorption counts in energies from the gas", "what_changes": "the helping molecule", "about": "These values are gathered from the members' own records, and the series may have further members that aren't given here. A pair of members is compared in the methods that have both. The methods disagree on it if two put it in opposite orders, each by more than any stated margin, and it's otherwise too close to tell if one is within that margin. Signs are counted likewise. A percentage is null where the mean size is within the margin. Agreement between methods doesn't show that they're right.", "quantities": [{"quantity": "the barrier from the lowest earlier minimum on the surface to the saddle, in eV", "methods_and_checks": ["Plane-wave PAW DFT on slabs in the DFT code, with no zero-point terms. A learned potential proposed the structures, r²SCAN+rVV10 converged them, and any other method is a single point on those. This sort of step missed our check against measurements. Against 4 measured apparent activation energies, of silanes with silica's OH and of water with Al–CH₃, with zero-point terms added, r²SCAN+rVV10 was off by 0.27 eV on average (31% of their mean size), and too low in 2. On the same structures the error was 0.26 eV (30%) in HSE06-D3(BJ), 0.28 eV (33%) in rev-vdW-DF2, 0.48 eV (56%) in RPBE. Of 5 differences over 0.3 eV between those cases, r²SCAN+rVV10 had the right sign in 3, and was off by 0.45 eV (55%) on average. One reference was measured in supercritical CO₂, and one is our slope through two measured rates. No barrier of a metal precursor, or on a nitride, was checked. As a rough test of energies, one molecule's ligand exchanges in r²SCAN+rVV10 released this share of a whole cycle's measured heat, which includes the film's condensation: 72% for Al₂O₃. RPBE has no dispersion term, so can put a state that dispersion binds, as it does a large adsorbed molecule, far too high. The methods' agreement is therefore also counted without it."], "members": [{"member": "none", "r²SCAN+rVV10": 0.65, "HSE06-D3(BJ)": 0.7, "rev-vdW-DF2": 0.59, "RPBE": 0.36, "ωB97M-V": 0.92}, {"member": "one H₂O from the gas, which passes the proton on", "r²SCAN+rVV10": 1.02, "HSE06-D3(BJ)": 1.15, "rev-vdW-DF2": 0.93, "RPBE": 0.98, "ωB97M-V": 1.33}], "agreement": {"margin": 0.03, "all methods but RPBE": {"on_each_member's_sign": {"agree": 2, "disagree": 0}, "on_each_pair's_order": {"agree": 1, "disagree": 0}}, "all methods": {"on_each_member's_sign": {"agree": 2, "disagree": 0}, "on_each_pair's_order": {"agree": 1, "disagree": 0}}, "HSE06-D3(BJ) against r²SCAN+rVV10": {"on_each_member's_sign": {"agree": 2, "disagree": 0}, "on_each_pair's_order": {"agree": 1, "disagree": 0}, "mean_difference": 0.09, "mean_absolute_difference_as_percent_of_the_mean_size": 10.8, "mean_absolute_difference_in_changes_between_members_as_percent_of_their_mean_size": 21.6}, "rev-vdW-DF2 against r²SCAN+rVV10": {"on_each_member's_sign": {"agree": 2, "disagree": 0}, "on_each_pair's_order": {"agree": 1, "disagree": 0}, "mean_difference": -0.075, "mean_absolute_difference_as_percent_of_the_mean_size": 9.0, "mean_absolute_difference_in_changes_between_members_as_percent_of_their_mean_size": 8.1}, "ωB97M-V against r²SCAN+rVV10": {"on_each_member's_sign": {"agree": 2, "disagree": 0}, "on_each_pair's_order": {"agree": 1, "disagree": 0}, "mean_difference": 0.29, "mean_absolute_difference_as_percent_of_the_mean_size": 34.7, "mean_absolute_difference_in_changes_between_members_as_percent_of_their_mean_size": 10.8}, "RPBE against r²SCAN+rVV10": {"on_each_member's_sign": {"agree": 2, "disagree": 0}, "on_each_pair's_order": {"agree": 1, "disagree": 0}, "mean_difference": -0.165, "mean_absolute_difference_as_percent_of_the_mean_size": 19.8, "mean_absolute_difference_in_changes_between_members_as_percent_of_their_mean_size": 67.6}}}, {"quantity": "the largest rise on the whole way from the reactants to the products, any desorption included, in eV", "methods_and_checks": ["Plane-wave PAW DFT on slabs in the DFT code, with no zero-point terms. A learned potential proposed the structures, r²SCAN+rVV10 converged them, and any other method is a single point on those. This sort of step missed our check against measurements. Against 4 measured apparent activation energies, of silanes with silica's OH and of water with Al–CH₃, with zero-point terms added, r²SCAN+rVV10 was off by 0.27 eV on average (31% of their mean size), and too low in 2. On the same structures the error was 0.26 eV (30%) in HSE06-D3(BJ), 0.28 eV (33%) in rev-vdW-DF2, 0.48 eV (56%) in RPBE. Of 5 differences over 0.3 eV between those cases, r²SCAN+rVV10 had the right sign in 3, and was off by 0.45 eV (55%) on average. One reference was measured in supercritical CO₂, and one is our slope through two measured rates. No barrier of a metal precursor, or on a nitride, was checked. As a rough test of energies, one molecule's ligand exchanges in r²SCAN+rVV10 released this share of a whole cycle's measured heat, which includes the film's condensation: 72% for Al₂O₃. RPBE has no dispersion term, so can put a state that dispersion binds, as it does a large adsorbed molecule, far too high. The methods' agreement is therefore also counted without it."], "members": [{"member": "none", "r²SCAN+rVV10": 0.89, "HSE06-D3(BJ)": 0.91, "rev-vdW-DF2": 0.7, "RPBE": 0.36, "ωB97M-V": 1.0}, {"member": "one H₂O from the gas, which passes the proton on", "r²SCAN+rVV10": 2.01, "HSE06-D3(BJ)": 1.99, "rev-vdW-DF2": 1.74, "RPBE": 0.98, "ωB97M-V": 1.99}], "agreement": {"margin": 0.03, "all methods but RPBE": {"on_each_member's_sign": {"agree": 2, "disagree": 0}, "on_each_pair's_order": {"agree": 1, "disagree": 0}}, "all methods": {"on_each_member's_sign": {"agree": 2, "disagree": 0}, "on_each_pair's_order": {"agree": 1, "disagree": 0}}, "HSE06-D3(BJ) against r²SCAN+rVV10": {"on_each_member's_sign": {"agree": 2, "disagree": 0}, "on_each_pair's_order": {"agree": 1, "disagree": 0}, "mean_difference": 0.0, "mean_absolute_difference_as_percent_of_the_mean_size": 1.4, "mean_absolute_difference_in_changes_between_members_as_percent_of_their_mean_size": 3.6}, "rev-vdW-DF2 against r²SCAN+rVV10": {"on_each_member's_sign": {"agree": 2, "disagree": 0}, "on_each_pair's_order": {"agree": 1, "disagree": 0}, "mean_difference": -0.23, "mean_absolute_difference_as_percent_of_the_mean_size": 15.9, "mean_absolute_difference_in_changes_between_members_as_percent_of_their_mean_size": 7.1}, "ωB97M-V against r²SCAN+rVV10": {"on_each_member's_sign": {"agree": 2, "disagree": 0}, "on_each_pair's_order": {"agree": 1, "disagree": 0}, "mean_difference": 0.045, "mean_absolute_difference_as_percent_of_the_mean_size": 4.5, "mean_absolute_difference_in_changes_between_members_as_percent_of_their_mean_size": 11.6}, "RPBE against r²SCAN+rVV10": {"on_each_member's_sign": {"agree": 2, "disagree": 0}, "on_each_pair's_order": {"agree": 1, "disagree": 0}, "mean_difference": -0.78, "mean_absolute_difference_as_percent_of_the_mean_size": 53.8, "mean_absolute_difference_in_changes_between_members_as_percent_of_their_mean_size": 44.6}}}, {"quantity": "the saddle's energy from the gas, in eV", "methods_and_checks": ["Plane-wave PAW DFT on slabs in the DFT code, with no zero-point terms. A learned potential proposed the structures, r²SCAN+rVV10 converged them, and any other method is a single point on those. This sort of step missed our check against measurements. Against 4 measured apparent activation energies, of silanes with silica's OH and of water with Al–CH₃, with zero-point terms added, r²SCAN+rVV10 was off by 0.27 eV on average (31% of their mean size), and too low in 2. On the same structures the error was 0.26 eV (30%) in HSE06-D3(BJ), 0.28 eV (33%) in rev-vdW-DF2, 0.48 eV (56%) in RPBE. Of 5 differences over 0.3 eV between those cases, r²SCAN+rVV10 had the right sign in 3, and was off by 0.45 eV (55%) on average. One reference was measured in supercritical CO₂, and one is our slope through two measured rates. No barrier of a metal precursor, or on a nitride, was checked. As a rough test of energies, one molecule's ligand exchanges in r²SCAN+rVV10 released this share of a whole cycle's measured heat, which includes the film's condensation: 72% for Al₂O₃. RPBE has no dispersion term, so can put a state that dispersion binds, as it does a large adsorbed molecule, far too high. The methods' agreement is therefore also counted without it."], "members": [{"member": "none", "r²SCAN+rVV10": -0.14, "HSE06-D3(BJ)": -0.02, "rev-vdW-DF2": -0.05, "RPBE": 0.17, "ωB97M-V": 0.12}, {"member": "one H₂O from the gas, which passes the proton on", "r²SCAN+rVV10": -0.77, "HSE06-D3(BJ)": -0.52, "rev-vdW-DF2": -0.63, "RPBE": 0.26, "ωB97M-V": -0.35}], "agreement": {"margin": 0.03, "all methods but RPBE": {"on_each_member's_sign": {"agree": 1, "disagree": 1}, "on_each_pair's_order": {"agree": 1, "disagree": 0}}, "all methods": {"on_each_member's_sign": {"agree": 0, "disagree": 2}, "on_each_pair's_order": {"agree": 0, "disagree": 1}}, "HSE06-D3(BJ) against r²SCAN+rVV10": {"on_each_member's_sign": {"agree": 1, "disagree": 0, "too_close_to_tell": 1}, "on_each_pair's_order": {"agree": 1, "disagree": 0}, "mean_difference": 0.185, "mean_absolute_difference_as_percent_of_the_mean_size": 40.7, "mean_absolute_difference_in_changes_between_members_as_percent_of_their_mean_size": 20.6}, "rev-vdW-DF2 against r²SCAN+rVV10": {"on_each_member's_sign": {"agree": 2, "disagree": 0}, "on_each_pair's_order": {"agree": 1, "disagree": 0}, "mean_difference": 0.115, "mean_absolute_difference_as_percent_of_the_mean_size": 25.3, "mean_absolute_difference_in_changes_between_members_as_percent_of_their_mean_size": 7.9}, "ωB97M-V against r²SCAN+rVV10": {"on_each_member's_sign": {"agree": 1, "disagree": 1}, "on_each_pair's_order": {"agree": 1, "disagree": 0}, "mean_difference": 0.34, "mean_absolute_difference_as_percent_of_the_mean_size": 74.7, "mean_absolute_difference_in_changes_between_members_as_percent_of_their_mean_size": 25.4}, "RPBE against r²SCAN+rVV10": {"on_each_member's_sign": {"agree": 0, "disagree": 2}, "on_each_pair's_order": {"agree": 0, "disagree": 1}, "mean_difference": 0.67, "mean_absolute_difference_as_percent_of_the_mean_size": 147.3, "mean_absolute_difference_in_changes_between_members_as_percent_of_their_mean_size": 114.3}}}, {"quantity": "the adsorption energy, in eV", "methods_and_checks": ["Plane-wave PAW DFT on slabs in the DFT code, with no zero-point terms. A learned potential proposed the structures, r²SCAN+rVV10 converged them, and any other method is a single point on those. This sort of step missed our check against measurements. Against 4 measured apparent activation energies, of silanes with silica's OH and of water with Al–CH₃, with zero-point terms added, r²SCAN+rVV10 was off by 0.27 eV on average (31% of their mean size), and too low in 2. On the same structures the error was 0.26 eV (30%) in HSE06-D3(BJ), 0.28 eV (33%) in rev-vdW-DF2, 0.48 eV (56%) in RPBE. Of 5 differences over 0.3 eV between those cases, r²SCAN+rVV10 had the right sign in 3, and was off by 0.45 eV (55%) on average. One reference was measured in supercritical CO₂, and one is our slope through two measured rates. No barrier of a metal precursor, or on a nitride, was checked. As a rough test of energies, one molecule's ligand exchanges in r²SCAN+rVV10 released this share of a whole cycle's measured heat, which includes the film's condensation: 72% for Al₂O₃. RPBE has no dispersion term, so can put a state that dispersion binds, as it does a large adsorbed molecule, far too high. The methods' agreement is therefore also counted without it."], "members": [{"member": "none", "r²SCAN+rVV10": -0.79, "HSE06-D3(BJ)": -0.72, "rev-vdW-DF2": -0.64, "RPBE": -0.19, "ωB97M-V": -0.8}, {"member": "one H₂O from the gas, which passes the proton on", "r²SCAN+rVV10": -1.79, "HSE06-D3(BJ)": -1.67, "rev-vdW-DF2": -1.56, "RPBE": -0.72, "ωB97M-V": -1.68}], "agreement": {"margin": 0.03, "all methods but RPBE": {"on_each_member's_sign": {"agree": 2, "disagree": 0}, "on_each_pair's_order": {"agree": 1, "disagree": 0}}, "all methods": {"on_each_member's_sign": {"agree": 2, "disagree": 0}, "on_each_pair's_order": {"agree": 1, "disagree": 0}}, "HSE06-D3(BJ) against r²SCAN+rVV10": {"on_each_member's_sign": {"agree": 2, "disagree": 0}, "on_each_pair's_order": {"agree": 1, "disagree": 0}, "mean_difference": 0.095, "mean_absolute_difference_as_percent_of_the_mean_size": 7.4, "mean_absolute_difference_in_changes_between_members_as_percent_of_their_mean_size": 5.0}, "rev-vdW-DF2 against r²SCAN+rVV10": {"on_each_member's_sign": {"agree": 2, "disagree": 0}, "on_each_pair's_order": {"agree": 1, "disagree": 0}, "mean_difference": 0.19, "mean_absolute_difference_as_percent_of_the_mean_size": 14.7, "mean_absolute_difference_in_changes_between_members_as_percent_of_their_mean_size": 8.0}, "ωB97M-V against r²SCAN+rVV10": {"on_each_member's_sign": {"agree": 2, "disagree": 0}, "on_each_pair's_order": {"agree": 1, "disagree": 0}, "mean_difference": 0.05, "mean_absolute_difference_as_percent_of_the_mean_size": 4.7, "mean_absolute_difference_in_changes_between_members_as_percent_of_their_mean_size": 12.0}, "RPBE against r²SCAN+rVV10": {"on_each_member's_sign": {"agree": 2, "disagree": 0}, "on_each_pair's_order": {"agree": 1, "disagree": 0}, "mean_difference": 0.835, "mean_absolute_difference_as_percent_of_the_mean_size": 64.7, "mean_absolute_difference_in_changes_between_members_as_percent_of_their_mean_size": 47.0}}}, {"quantity": "the reaction energy, in eV", "methods_and_checks": ["Plane-wave PAW DFT on slabs in the DFT code, with no zero-point terms. A learned potential proposed the structures, r²SCAN+rVV10 converged them, and any other method is a single point on those. This sort of step missed our check against measurements. Against 4 measured apparent activation energies, of silanes with silica's OH and of water with Al–CH₃, with zero-point terms added, r²SCAN+rVV10 was off by 0.27 eV on average (31% of their mean size), and too low in 2. On the same structures the error was 0.26 eV (30%) in HSE06-D3(BJ), 0.28 eV (33%) in rev-vdW-DF2, 0.48 eV (56%) in RPBE. Of 5 differences over 0.3 eV between those cases, r²SCAN+rVV10 had the right sign in 3, and was off by 0.45 eV (55%) on average. One reference was measured in supercritical CO₂, and one is our slope through two measured rates. No barrier of a metal precursor, or on a nitride, was checked. As a rough test of energies, one molecule's ligand exchanges in r²SCAN+rVV10 released this share of a whole cycle's measured heat, which includes the film's condensation: 72% for Al₂O₃. RPBE has no dispersion term, so can put a state that dispersion binds, as it does a large adsorbed molecule, far too high. The methods' agreement is therefore also counted without it."], "members": [{"member": "none", "r²SCAN+rVV10": 0.1, "HSE06-D3(BJ)": 0.19, "rev-vdW-DF2": 0.06, "RPBE": -0.37, "ωB97M-V": 0.2}, {"member": "one H₂O from the gas, which passes the proton on", "r²SCAN+rVV10": 0.1, "HSE06-D3(BJ)": 0.19, "rev-vdW-DF2": 0.06, "RPBE": -0.36, "ωB97M-V": 0.2}], "agreement": {"margin": 0.03, "all methods but RPBE": {"on_each_member's_sign": {"agree": 2, "disagree": 0}, "on_each_pair's_order": {"agree": 0, "disagree": 0, "too_close_to_tell": 1}}, "all methods": {"on_each_member's_sign": {"agree": 0, "disagree": 2}, "on_each_pair's_order": {"agree": 0, "disagree": 0, "too_close_to_tell": 1}}, "HSE06-D3(BJ) against r²SCAN+rVV10": {"on_each_member's_sign": {"agree": 2, "disagree": 0}, "on_each_pair's_order": {"agree": 0, "disagree": 0, "too_close_to_tell": 1}, "mean_difference": 0.09, "mean_absolute_difference_as_percent_of_the_mean_size": 90.0, "mean_absolute_difference_in_changes_between_members_as_percent_of_their_mean_size": null}, "rev-vdW-DF2 against r²SCAN+rVV10": {"on_each_member's_sign": {"agree": 2, "disagree": 0}, "on_each_pair's_order": {"agree": 0, "disagree": 0, "too_close_to_tell": 1}, "mean_difference": -0.04, "mean_absolute_difference_as_percent_of_the_mean_size": 40.0, "mean_absolute_difference_in_changes_between_members_as_percent_of_their_mean_size": null}, "ωB97M-V against r²SCAN+rVV10": {"on_each_member's_sign": {"agree": 2, "disagree": 0}, "on_each_pair's_order": {"agree": 0, "disagree": 0, "too_close_to_tell": 1}, "mean_difference": 0.1, "mean_absolute_difference_as_percent_of_the_mean_size": 100.0, "mean_absolute_difference_in_changes_between_members_as_percent_of_their_mean_size": null}, "RPBE against r²SCAN+rVV10": {"on_each_member's_sign": {"agree": 0, "disagree": 2}, "on_each_pair's_order": {"agree": 0, "disagree": 0, "too_close_to_tell": 1}, "mean_difference": -0.465, "mean_absolute_difference_as_percent_of_the_mean_size": 465.0, "mean_absolute_difference_in_changes_between_members_as_percent_of_their_mean_size": null}}}]}